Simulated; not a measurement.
{"formula": "Ta5Nb4Fe", "space_group": "P4/mmm", "property": "surface energy and work function", "of": {"face": "(0 0 1)", "terminations": ["Ta, with Nb at 1.68 Å, Ta at 3.38 Å, Nb at 5.02 Å and Ta at 6.69 Å beneath it as cut", "Nb, with Ta at 1.70 Å, Nb at 3.34 Å and Ta at 5.02 Å beneath it as cut"]}, "method": {"name": "r²SCAN on a slab", "program": "dft", "known_error": "In our r²SCAN tests on four faces of Fe and Ni, work functions were 0.25 to 1.0 eV too low, and Fe's mean surface energy matched measurement; other magnets' are untested."}, "notes": ["The slab was started in the crystal's magnetic order, and no other was tried at the face.", "The surface stress is rough: in our test on one face of a metal, it went from 0.8 to 1.9 N/m with the mesh and the thickness.", "The moments are sizes, for each element's outermost atoms, however deep those lie. Each is within a sphere whose radius is about 0.4 of its atom's shortest bond, so a change in that bond at the face changes the value by that alone.", "The cut breaks 37.7 Ta–Nb (2.85 Å), 9.4 Nb–Nb (3.36 Å) and 9.4 Ta–Ta (3.38 Å) bonds per nm², for the two new faces together.", "The slab's two sides differ, so its energy and stress are their means, and any pair of numbers is in the order of the terminations.", "The slab is bare and stoichiometric. A learned potential (PET-OMat) chose its cut and starting positions, from which r²SCAN relaxed it, with its middle held. A reconstruction may have been missed, and no other thickness was tried.", "The values leave out spin–orbit coupling.", "The remaining notes are on the crystal's structure and ground state.", "r²SCAN puts the magnetic metals Cr, Fe and Co too low in energy beside many of their compounds, so one that has been made can seem unstable, most of all where that element is among its competing phases.", "r²SCAN can give a metal moments that are too large, or that the real one lacks, and can choose the wrong order."], "caution": "The crystal's structure or ground state is in some doubt; see the notes after the results.", "structure": {"cell": {"a": 3.256, "c": 16.347}, "sites": [["Ta", "1a", 0, 0, 0], ["Ta", "2g", 0, 0, 0.2067], ["Ta", "2g", 0, 0, 0.4095], ["Nb", "2h", 0.5, 0.5, 0.1026], ["Nb", "2h", 0.5, 0.5, 0.3071], ["Fe", "1d", 0.5, 0.5, 0.5]], "relaxed_in": "r²SCAN", "starting_structure": "a calculated one from the Alexandria database", "slab": {"atoms": 20, "thickness_A": 32.7, "surface_cell": {"a": 3.26, "b": 3.26, "gamma": 90.0}}}, "values": {"mean_surface_energy_J_per_m2": 2.62, "work_function_eV": [3.73, 3.73], "mean_tensile_surface_stress_averaged_over_directions_N_per_m": 1.6, "outer_atoms_move_out_from_slab_middle_A": [{"Ta": -0.2}, {"Nb": -0.11}], "moment_within_spheres_of_topmost_atoms_μB": [{"Fe": 1.93}, {"Fe": 1.9}], "their_moment_within_spheres_in_the_crystal_μB": [{"Fe": 1.95}, {"Fe": 1.95}]}, "ground_state": {"method": "r²SCAN", "program": "dft", "energy_above_hull_meV_per_atom": 38, "magnetic_order": "antiferromagnetic", "kind_of_order_is_decided_in_this_method": false}, "notes_on_the_results": {"notes": ["Another cut of this face gives 2.57 J/m², as the mean of its two sides.", "The remaining notes are on the crystal's structure and ground state.", "The magnetic order is undecided, since the lowest states are too close to rank with confidence."]}, "run_times": {"this_property": ["The learned potential PET-OMat, first guess at the structure, which DFT may not use (20 atoms): 7 s on 4 vCPUs (AMD EPYC).", "The learned potential PET-OMat, screening and relaxations of candidate slabs, 4 runs: from 37 s (at most 96 atoms, 1 face) to 83 s (at most 96 atoms, 7 faces) on 16 vCPUs (Intel Xeon), summing to 3.8 min.", "r²SCAN relaxation in a fixed cell, 4 runs (spin-polarised, cell with vacuum): from 40 s (20 atoms, 144 k-points, 4 steps) to 7.0 min (80 atoms, 24 k-points, 5 steps) on 16 vCPUs, summing to 13 min.", "r²SCAN single point, 7 runs (spin-polarised): from 41 s (20 atoms, 289 k-points, cell with vacuum) to 7.6 min (100 atoms, 24 k-points, cell with vacuum) on 16 vCPUs, summing to 18 min.", "Together these used 9.3 vCPU-hours.", "These runs were for 4 cuts of its faces together."]}}